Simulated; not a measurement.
{"formula": "La4Ti9Si4O30", "space_group": "C2/m", "property": "magnetic ground state among collinear orders", "method": {"name": "r²SCAN+U (U = 1.4 eV on Ti)", "program": "dft", "known_error": "On oxides and halides with a U in our tests, it told rightly whether a magnet has a net moment or is an antiferromagnet in 158 of 184, missed measured ordered moments by 0.3 μB on average, and gave an order to 10 of 11 that really have none. Its competing phases and elements may have used one too. Put on one zero, their energies agreed within 0.13 meV per atom in nine of ten, but about one magnetic run in fifty ended in another state."}, "notes": ["The moments are spins alone, and a site's is that within a sphere whose radius is about 0.4 of its atom's shortest bond.", "A label such as Ti1 counts that element's sites, in the structure's order.", "The polarisation is averaged over about 0.1 eV.", "A U can give moments to a compound with one d electron that really has none, as it does the metal SrVO₃, and VO₂, whose ions really pair."], "caution": "Some of these results are doubtful; see the notes after them.", "structure": {"cell": {"a": 13.599, "b": 5.757, "c": 15.194, "beta": 111.03}, "sites": [["La", "4i", 0.1081, 0, 0.815], ["La", "4i", 0.3888, 0, 0.8102], ["Ti", "2a", 0, 0, 0], ["Ti", "4i", 0.0953, 0, 0.3811], ["Ti", "4i", 0.4383, 0, 0.616], ["Ti", "8j", 0.1682, 0.2347, 0.6101], ["Si", "4i", 0.2407, 0, 0.1789], ["Si", "4i", 0.3689, 0, 0.0354], ["O", "4i", 0.0768, 0, 0.6339], ["O", "4i", 0.1158, 0, 0.1221], ["O", "4i", 0.2303, 0, 0.3804], ["O", "4i", 0.2798, 0, 0.6341], ["O", "4i", 0.2966, 0, 0.9265], ["O", "4i", 0.3039, 0, 0.1068], ["O", "4i", 0.4271, 0, 0.3851], ["O", "8j", 0.0382, 0.2511, 0.285], ["O", "8j", 0.0562, 0.2689, 0.9323], ["O", "8j", 0.1159, 0.2462, 0.4745], ["O", "8j", 0.2267, 0.2622, 0.76]], "relaxed_in": "r²SCAN+U (U = 1.4 eV on Ti)", "starting_structure": "a calculated one from the Materials Project"}, "values": {"magnetic_order": "ferromagnetic", "kind_of_order_is_decided_in_this_method": false, "net_moment_μB_per_formula_unit": 4.0, "magnetisation_T": 0.084, "site_moments_μB": {"Ti1": 0.7, "Ti2": 0.16, "Ti3": 0.19, "Ti4": 0.35}, "spin_polarisation_at_fermi_level_percent": 100, "whole_band_gap_of_the_insulating_spin_eV": 3.66, "list_of_orders": [{"order": "spins opposed in none of the Ti3–Ti4 pairs at 3.51 Å, all at 3.88 Å and all of the Ti1–Ti4 pairs at 6.21 Å (0.2 to 0.7 μB on only 7/9 of the Ti)", "energy_meV_per_magnetic_atom": -2.4}, {"order": "spins opposed in none of the Ti3–Ti4 pairs at 3.51 Å, all at 3.88 Å and none of the Ti1–Ti4 pairs at 6.21 Å (0.2 to 0.7 μB on only 7/9 of the Ti)", "energy_meV_per_magnetic_atom": -1.6}, {"order": "spins opposed in all of the Ti3–Ti4 pairs at 3.51 Å, all of the Ti2–Ti4 pairs at 3.88 Å, none of the Ti3–Ti4 pairs at 3.88 Å, all of the Ti1–Ti2 pairs at 5.46 Å and all of the Ti1–Ti4 pairs at 6.21 Å", "energy_meV_per_magnetic_atom": -1.1}, {"order": "parallel spins", "energy_meV_per_magnetic_atom": 0}]}, "ground_state": {"method": "r²SCAN+U", "program": "dft", "energy_above_hull_meV_per_atom": 0}, "notes_on_the_results": {"notes": ["By their coarse meshes of k-points, the list's energies can be several meV off.", "The magnetic order is undecided, since the lowest states are too close to rank with confidence. One of them has opposed spins and no net moment, and the values are for another.", "No state is clearly lower than this one, of those found from 73 collinear starts. The list's distances and energies, per magnetic atom, are from rougher runs with fewer k-points, on the structure relaxed from parallel spins. With the full k-points, and relaxed only where that promised a gain, the best other state lies 1.5 meV per magnetic atom lower. That is so slight that parallel spins are shown by convention. Most of the moment lies outside the spheres of the atoms that count as magnetic, so these energies aren't couplings between those atoms' spins. The list leaves out further states, from −1.1 up. The atoms that count as magnetic here are 1/9 of the Ti.", "The electrons with a U may settle in several states, and this is the lowest that a search found in this cell.", "The ground state's Fermi level lies about 1.3 eV above a gap of about 1.8 eV, with 4 electrons between them for every 47 atoms. It is a half-metal, with its gap in the minority spin.", "The crystal comes out as a metal with its U, which suits insulators: a U favours moments, and an order of charges or orbitals that would open a gap can be missed."]}}